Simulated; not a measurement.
{"subject": "Diffusion of one Ru adatom on one layer of pseudomorphic Ni on Co(0001)", "series": ["Adatoms on one layer of pseudomorphic Ni on Co(0001), in which the adatom changes", "Ru adatoms on Co(0001), with a pseudomorphic cap beneath them, in which the cap changes"], "substrate": "The cell has Co₄₈Ni₁₆ and one adatom, in 10.06 × 10.06 Å at 60°, and is 22.0 Å high. It was cut from the hcp crystal (a = 2.516 Å in RPBE, and r²SCAN+rVV10's c/a of 1.626), with close-packed rows along x, and its lowest 32 atoms are held. The added element's arrangement is a chosen model, begun on the sites that continue the metal's own stacking, and wasn't compared with others, such as mixed, clustered or misfitted ones. In RPBE the slab's moments of over 0.3 μB are all parallel. The clean slab was relaxed in each semilocal method, also from one random shake, which found nothing lower by over 0.02 eV. No other reconstruction was tried, whatever the real face does.", "method": {"RPBE": "Plane-wave PAW in the DFT code, with a cutoff of 420 eV (the middle of a smooth one), 3 × 3 k-points centred on Γ, Gaussian smearing of 0.15 eV extrapolated to zero, and a dipole correction. Spin is collinear, with a free moment. Each site and saddle is converged to 0.03 eV/Å on DFT's own forces, and each saddle's DFT curvature along its path is negative or nearly zero, unless a doubt says otherwise. Forces had an SCF tolerance of 1e-6 eV an atom, which is looser than the default. Each energy had the default, and the program's search for lower electronic states. In a magnetic slab that search keeps the order of the slab's moments.", "r²SCAN+rVV10": "Converged in the same way at its own lattice constant (-2.1%), with a cutoff of 510 eV. Its points began at RPBE's, and it had no search of its own for other sites or paths.", "search": "The learned potential PET-OMat-S v1.0.0, corrected to this case's 11 RPBE points, proposed the structures. From 6 unlike places it found 2 sites and traced 2 paths between sites, and 4 exchanges with one surface atom, of which DFT followed the lowest if it came within about 0.6 eV of the hops. Every energy here is DFT's, but which sites a saddle joins, and the stability of each point in other directions, rest on that corrected potential. An exchange that DFT didn't follow can still end far below the adatom's lowest site.", "left_out": "The energies have no zero-point or thermal part, and no spin–orbit coupling. The cell is neutral, and the surface has no defects but those named."}, "known_errors": ["No measurement on a strained, capped, alloyed or partly covered metal was compared. Against 87 measured barriers on flat faces, mostly of metals, r²SCAN+rVV10's median error is 26% (0.08 eV), more often too high than too low, which misses our mark of 20%. Between cases that share an adatom or a substrate and differ by over 0.1 eV, it has the right order in 169 of 186 pairs, with a mean error of 47% of the mean difference. The measurements have errors too, and those of different laboratories sometimes differ severalfold. On the 67 that all three have, the median errors are 25% in r²SCAN+rVV10, 26% in PBEsol and 19% in RPBE.", "Against 26 measured adsorption energies of metal atoms, nearly all on metals, r²SCAN+rVV10's median error is 26% (0.53 eV; always guessing the measured median gives 15%), and it binds too strongly in 21. That misses our mark of 10%.", "A harder search from other starts, begun on another potential, was made for 24 random cases of this sort. It changed none of 31 barriers by over 0.03 eV, and 2 more had a value in only one of the searches. Rearranged structures are only met by chance, and it met one over 0.1 eV below the usual search's lowest in 1 of those cases. In one its lowest site was 1.6 eV (20%) higher.", "In 15 random cases on flat metals, two more layers with a finer k-mesh and more vacuum changed barriers by a mean of 0.01 eV (2% of their mean size) and at most 0.03 eV, and adsorption energies by a mean of 0.04 eV (1% or less of their mean size) and at most 0.14 eV. In 1 case the larger cell gave no barrier. In one more the two cells' lowest sites were unlike structures, 2.8 eV apart.", "In 11 random cases on flat metals, a wider cell changed barriers by a mean of 0.01 eV (3% of their mean size) and at most 0.07 eV, and adsorption energies by a mean of 0.04 eV (1% of their mean size) and at most 0.11 eV. In one more the two cells' lowest sites were unlike structures, 1.1 eV apart."], "meanings": "An adsorption energy is from the clean slab and the free atom, and is negative where the atom binds. A barrier for hopping is the highest saddle on the lowest route that was found from the adatom's lowest site to a copy of it, less that site's energy. A structure counts as rearranged, and not as a site, if an atom of the slab has left its place, or if the adatom lies over 2 Å below where it would touch the slab from above (by covalent radii).", "energies_eV": {"barrier for hopping, in the easiest direction": {"RPBE": 0.115, "r²SCAN+rVV10": 0.122}, "adsorption energy": {"RPBE": -3.78, "r²SCAN+rVV10": -4.395}}, "rates_per_second": {"about": "At 25, 100, 250 and 400 °C, for crossing one copy of that saddle from the site that its barrier counts from, by transition-state theory with no tunnelling or recrossing. Every method takes RPBE's prefactors, which treat the adatom alone, on a held slab, as a quantum harmonic oscillator. The prefactors haven't been checked against measurements, and an error of 0.1 eV in a barrier changes a rate 49-fold at 25 °C and 5.6-fold at 400 °C.", "hopping, in the easiest direction": {"prefactor": "2.1e12, 2.1e12, 2.1e12, 2.1e12 (from vibrations of 2.6, 2.6 and 5.5 THz at the site, and 3.3 and 5.5 THz across the saddle)", "RPBE": "2.4e10, 5.9e10, 1.6e11, 2.9e11", "r²SCAN+rVV10": "1.8e10, 4.7e10, 1.4e11, 2.5e11"}}, "routes_in_RPBE": {"barrier for hopping, in the easiest direction": "Routes of this height span the whole plane. On the corrected potential one of them has 2 moves, of 1.5 and 1.5 Å, and advances by (2.5, 0.0) Å."}, "sites_and_saddles_in_RPBE": {"lowest site": {"place": "an hcp hollow (above an atom of the second layer)", "nearest_neighbours_A": "3 Ni at 2.37", "height_over_the_clean_slab's_outermost_atom_A": 1.84, "most_displaced_atom_of_the_slab": "Ni, by 0.06 Å", "adatom's_Bader_charge_e": 0.01, "adatom's_Hirshfeld_moment_muB_along_the_top_layer's": 2.38, "change_in_the_work_function_eV": -0.45, "atoms_around_the_adatom_A": "Ru 0.00 0.00 0.00; Ni -1.30 -0.75 -1.83; Ni 0.00 1.51 -1.83; Ni 1.31 -0.75 -1.83; Ni -2.51 1.45 -1.81; Ni 0.00 -2.90 -1.81; Ni 2.52 1.45 -1.81; Co 0.00 0.00 -3.88"}, "saddle of the hop": {"energy_over_the_lowest_site_eV": 0.115, "place": "0.2 Å from a bridge", "nearest_neighbours_A": "2 Ni at 2.33, 1 Ni at 2.59", "height_over_the_clean_slab's_outermost_atom_A": 1.84, "most_displaced_atom_of_the_slab": "Ni, by 0.12 Å", "adatom's_Bader_charge_e": 0.02, "adatom's_Hirshfeld_moment_muB_along_the_top_layer's": 2.38, "change_in_the_work_function_eV": -0.44, "adatom's_rough_share_of_the_motion_along_the_path": 0.91, "atoms_around_the_adatom_A": "Ru 0.00 0.00 0.00; Ni 0.84 1.07 -1.89; Ni -0.50 -1.26 -1.89; Ni -1.67 0.96 -1.73; Ni 2.01 -1.16 -1.75; Ni -0.46 3.19 -1.83; Ni -2.99 -1.20 -1.83; Ni 3.33 1.00 -1.84; Ni 0.80 -3.39 -1.84; Co 0.81 -0.47 -3.88"}, "other site 1": {"energy_over_the_lowest_site_eV": 0.083, "place": "an fcc hollow (above no atom of the second layer)", "nearest_neighbours_A": "3 Ni at 2.38", "height_over_the_clean_slab's_outermost_atom_A": 1.87, "most_displaced_atom_of_the_slab": "Ni, by 0.04 Å", "adatom's_Bader_charge_e": 0.02, "adatom's_Hirshfeld_moment_muB_along_the_top_layer's": 2.41, "change_in_the_work_function_eV": -0.47, "atoms_around_the_adatom_A": "Ru 0.00 0.00 0.00; Ni 1.29 0.74 -1.86; Ni -1.29 0.74 -1.86; Ni 0.00 -1.49 -1.85; Ni 0.00 2.90 -1.84; Ni 2.52 -1.46 -1.84; Ni -2.52 -1.46 -1.84; Co 0.00 1.46 -3.90; Co 1.26 -0.73 -3.90; Co -1.26 -0.73 -3.90"}}, "clean_surface": {"work_function_eV": {"RPBE": 4.66, "r²SCAN+rVV10": 4.77}, "top_layer's_d_band_centre_from_the_Fermi_level_eV": {"RPBE": {"Ni": -1.55}}, "largest_Hirshfeld_moment_of_an_atom_muB": {"RPBE": 1.78, "r²SCAN+rVV10": 1.88}}, "free_atom": {"moment_muB": {"RPBE": 4.0, "r²SCAN+rVV10": 4.0}}, "run_times": ["r²SCAN+rVV10 relaxation of a bulk metal in the DFT code (2 atoms): 14 s on 8 vCPUs (AMD EPYC).", "r²SCAN+rVV10 relaxation of a clean slab (64 atoms): 320 s on 16 vCPUs (AMD EPYC).", "RPBE relaxation of a bulk metal in the DFT code (2 atoms): 13 s on 8 vCPUs (AMD EPYC).", "RPBE relaxation of a clean slab, 2 runs (64 atoms): 30 to 186 s each on 16 vCPUs (AMD EPYC).", "search for sites and paths on the learned potential PET-OMat-S v1.0.0 (65 atoms): 95 s on 8 vCPUs (Intel Xeon).", "RPBE single points that steer the search in the DFT code, 2 runs (65 atoms): 99 to 118 s each on 16 vCPUs (AMD EPYC, Intel Xeon).", "search for sites and paths on the learned potential PET-OMat-S v1.0.0, corrected to the DFT points so far, 3 runs (65 atoms): 56 to 116 s each on 8 vCPUs (AMD EPYC, Intel Xeon).", "RPBE points that settle a minimum, and its search for lower states, in the DFT code, 2 runs (65 atoms): 174 to 181 s each on 16 vCPUs (AMD EPYC).", "RPBE points that settle a saddle, and its search for lower states, in the DFT code (65 atoms): 190 s on 16 vCPUs (AMD EPYC).", "RPBE single point of a clean slab, with the search for lower states, in the DFT code (64 atoms): 162 s on 16 vCPUs (AMD EPYC).", "RPBE states of a free atom in the DFT code (1 atoms): 16 s on 8 vCPUs (AMD EPYC).", "RPBE single points for the adatom's vibrations in the DFT code, 2 runs (65 atoms): 219 to 234 s each on 16 vCPUs (AMD EPYC).", "r²SCAN+rVV10 single point of a clean slab, with the search for lower states, in the DFT code (64 atoms): 309 s on 16 vCPUs (AMD EPYC).", "r²SCAN+rVV10 states of a free atom in the DFT code (1 atoms): 43 s on 8 vCPUs (AMD EPYC).", "r²SCAN+rVV10 points that settle a minimum, and its search for lower states, in the DFT code, 2 runs (65 atoms): 257 to 330 s each on 16 vCPUs (AMD EPYC).", "r²SCAN+rVV10 points that settle a saddle, and its search for lower states, in the DFT code (65 atoms): 462 s on 16 vCPUs (AMD EPYC)."]}